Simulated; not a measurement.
{"formula": "Pd2PtBi", "space_group": "P4/mmm", "property": "optical response and colour of a metal", "method": {"name": "r²SCAN", "program": "dft", "known_error": "In our tests on 21 metals, its reflectance near 633 nm missed the measured one by 4 percentage points in the median, but by 19 to 28 in copper, TiN and AuAl₂, and in an earlier test by 38 in VN."}, "notes": ["The spectrum is that of independent particles, without local fields or spin–orbit coupling. The free electrons' damping isn't calculated, but taken as 0.1 eV. The transitions between bands are smeared by 0.1 eV, and their lifetimes, which would smooth peaks and dips, are left out.", "A reflectance is a flat surface's at normal incidence, and the colour is that of its mirror reflection in daylight. They and ε are means over polarisations. The film is free-standing and has that mean ε, and the sunlight is AM1.5G. The sphere is far smaller than the wavelength, and a value for a range is a mean over photon energy.", "The lowest plasmon is taken as the first energy at which ε₁ rises through zero with an ε₂ under 2, or under 5 if that zero is sharp. The strongest peak of energy loss can lie far higher. Over 8 eV ε₁ often grazes zero, so the plasmon can be many eV wide, and another zero could have counted. Its energy hasn't been tested against measurement."], "values": {"unscreened_plasma_energy_of_free_electrons_eV": 4.64, "least_unscreened_plasma_energy_over_polarisations_eV": 4.17, "polarisation_of_plasmon_and_onset": "across c", "lowest_plasmon_eV": 18.26, "interband_onset_eV": null, "reflectance_percent": {"450 nm": 63, "550 nm": 66, "633 nm": 64, "650 nm": 62}, "permittivity_at_633_nm": {"ε1": 11, "ε2": 46}, "interband_ε2": {"0.5 eV": 27, "0.75 eV": 19, "1 eV": 23, "1.25 eV": 17, "1.5 eV": 19, "2 eV": 46, "3 eV": 16, "5 eV": 8.4}, "colour_CIELAB": {"L*": 85, "a*": -2, "b*": 2, "C*": 3}, "sunlight_absorbed_by_an_opaque_piece_percent": 41, "daylight_through_a_10_nm_film_percent": 11, "width_of_hyperbolic_range_eV": 0.0, "absorption_of_a_small_sphere_in_water_um2_per_um3": {"400 to 700 nm": 10, "700 to 1350 nm": 4.0}, "mean_interband_ε2_from_800_to_2500_nm": 20}, "structure": {"cell": {"a": 4.118, "c": 4.1}, "sites": [["Pd", "2e", 0, 0.5, 0.5], ["Pt", "1a", 0, 0, 0], ["Bi", "1c", 0.5, 0.5, 0]], "relaxed_in": "r²SCAN", "starting_structure": "a calculated one from the Alexandria database"}, "ground_state": {"method": "r²SCAN", "program": "dft", "energy_above_hull_meV_per_atom": 67, "magnetic_order": "none"}, "notes_on_the_results": {"notes": ["The free electrons' plasma energy is 4.64 eV (4.9 across c and 4.2 along c). The plasmon is given for light polarised across c, where the crystal conducts best. That polarisation's ε₁ first rises through zero at 0.91 eV, but with an ε₂ of 26 that is too damped to count as a plasmon. The lowest zero that is sharp, or has little loss, is the plasmon at 18.26 eV.", "Up to 8 eV, the mean ε₂ of the transitions between bands has a local peak of 46 at 2.0 eV. For light polarised across c, the ε₂ of the transitions between bands is already over 1 at 0.3 eV, the lowest energy that is looked at, so no onset is given. A clear window, in which it stays under 1 just above the plasmon, is looked for only where the plasmon lies under 5 eV.", "At 633 nm, depending on the polarisation, it reflects 65% across c and 61% along c, a contrast of 3 points by the unrounded values.", "Between 0.5 and 5 eV, a small sphere of it in water absorbs with its most prominent peak at 1.19 eV, where its cross-section for each volume is 5.2 μm² per μm³ and ε is 4.3 + 19i for the polarisation that absorbs most. By 5 eV that cross-section has risen further, to 61. The sphere's plasmon needs ε₁ near −3.5 and a small ε₂.", "From 7.84 eV to 8 eV, the highest that is looked at, ε₁ is negative for one polarisation and positive for another, and that is the widest of several such stretches. But to count as hyperbolic it has to be larger in size than ε₂ in both, and no such range is 0.05 eV wide. Within that stretch it comes nearest at 7.99 eV, where ε is −0.26 + 3.6i across c and 0.09 + 3.8i along c."]}, "run_times": {"this_property": ["r²SCAN single point with independent-particle optics (4 atoms, 864 k-points, 74 bands, k·p interpolation between the k-points): 38 s on 4 vCPUs (AMD EPYC)."]}}